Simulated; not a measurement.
{"formula": "GaAlN2", "space_group": "P3m1", "property": "point defect", "of": {"defect": "N vacancy", "site": ["N", "1b", "1/3", "2/3", 0.8698]}, "method": {"name": "DD-RSH-CAM supercell at one k-point, with the atoms held where r²SCAN left them after a search in PBEsol, and corrected for its size", "program": "VASP 6.6.1, with our DFT code for the band gap and the permittivities, and pydefect 0.10.1 for the correction", "known_error": "Seven anion vacancies' levels were 0.2 eV from measured ones on average."}, "notes": ["The remaining notes are on the crystal's structure and ground state.", "The gap in r²SCAN is typically 20 to 30% too narrow, by our tests."], "caution": "Some of these results are doubtful; see the notes after them.", "structure": {"cell": {"a": 3.143, "c": 5.093}, "sites": [["Ga", "1a", 0, 0, 0], ["Al", "1b", "1/3", "2/3", 0.498], ["N", "1a", 0, 0, 0.3851], ["N", "1b", "1/3", "2/3", 0.8698]], "relaxed_in": "r²SCAN", "starting_structure": "a calculated one from the Materials Project"}, "values": {"host_band_gap_eV": 4.87, "stable_charges": [3, 2, 1, 0, -1], "transition_levels": [{"charges": "+3/+2", "above_valence_band_eV": 0.93, "below_conduction_band_eV": 3.94}, {"charges": "+2/+1", "above_valence_band_eV": 0.94, "below_conduction_band_eV": 3.94}, {"charges": "+1/0", "above_valence_band_eV": 4.17, "below_conduction_band_eV": 0.71}, {"charges": "0/-1", "above_valence_band_eV": 4.4, "below_conduction_band_eV": 0.47}]}, "ground_state": {"method": "r²SCAN", "program": "our DFT code", "energy_above_hull_meV_per_atom": 8, "magnetic_order": "none"}, "notes_on_the_results": {"notes": ["Charges from +3 to −3 were calculated, in a supercell of 64 atoms whose images lie 9.8 Å apart. There, at one mean-value k-point, away from Γ, VASP relaxed 20 defect structures with PBEsol, and then, with r²SCAN, the best at each charge that the defect held. A relaxation stops, often at its first step in the second functional, once it is predicted to gain under 4 meV more in the first or 8 meV in the second, and that gain is counted. One that runs out of steps may have up to 50 meV left. The size correction (after Kumagai and Oba) uses a static permittivity of 8.6 to 9.7 by axis. Of two sites it is on the one that is lowest at a charge of +3, by 0.97 eV in PBEsol. Its other charges were started only there, and on another site its levels may differ.", "VASP then ran DD-RSH-CAM on seven of the defect's structures and on the perfect cell, with the atoms held. Those are the states that were stable in r²SCAN or might become so, and the hybrid hasn't tested any other charge. The valence-band top is the perfect cell's highest level, moved by r²SCAN's step from its k-point to the true top, and the gap of 4.9 eV is DD-RSH-CAM's by our DFT code. DD-RSH-CAM's share of exact exchange falls from 100% at short range to 21% at long range, which is the inverse of the crystal's electronic permittivity, and is half way between at 0.3 Å.", "As the Fermi level rises through the gap, the defect's charge goes from +3 to +2, then +1, then 0, then −1. (+3/+2) lies 0.93 eV above the valence-band top and 3.94 eV below the conduction-band bottom. (+2/+1) lies 0.94 eV above the valence-band top and 3.94 eV below the conduction-band bottom. (+1/0) lies 4.17 eV above the valence-band top and 0.71 eV below the conduction-band bottom. (0/−1) lies 4.40 eV above the valence-band top and 0.47 eV below the conduction-band bottom.", "Counting from the valence-band top, the study from r²SCAN's energies, in HSE06's gap of 4.2 eV, has (+3/+2) at 0.44 eV; (+2/+1) at 0.45 eV; (+1/0) at 3.54 eV; (0/−1) at 3.84 eV. That puts (+3/+2) 3.77 eV, (+2/+1) 3.76 eV, (+1/0) 0.67 eV and (0/−1) 0.37 eV below HSE06's conduction-band bottom.", "At a charge of +3, its nearest Al (at first 1.89 Å away) moves about 0.6 Å outwards, and its 3 nearest Ga (at first 1.93 Å away) move about 0.35 Å outwards. At a charge of +2, with one unpaired electron and 58% of the atoms' spin on three Ga and three N, its nearest Al (at first 1.89 Å away) moves about 0.45 Å outwards, and its 3 nearest Ga (at first 1.93 Å away) move about 0.15 Å outwards. At a charge of +1, its nearest Al (at first 1.89 Å away) moves about 0.2 Å outwards, and its 3 nearest Ga (at first 1.93 Å away) move about 0.05 Å inwards. At a charge of 0, with one unpaired electron and 43% of the atoms' spin on three Ga, its nearest Al (at first 1.89 Å away) moves about 0.1 Å outwards, and its 3 nearest Ga (at first 1.93 Å away) move about 0.1 Å inwards. At a charge of −1, its nearest Al (at first 1.89 Å away) moves by under 0.05 Å on average, and its 3 nearest Ga (at first 1.93 Å away) move about 0.15 Å inwards.", "The charges +2 and 0 are stable by 0.12 eV at most, which is within this method's error, so they may not all be stable."]}, "run_times": {"this_property": ["Our DFT code, r²SCAN DFPT permittivity and Born charges with their ground state (4 atoms, 243 k-points, further k-points of its own for the field's response): 9 s on 4 vCPUs (Intel Xeon 6975P-C).", "Our DFT code, RPA@r²SCAN dielectric matrix at one q-point with its ground state (4 atoms, 18 k-points, 391 empty bands, 150 eV screening cutoff): 3 s on 4 vCPUs (AMD EPYC).", "Our DFT code, DD-RSH-CAM single point (4 atoms, 144 k-points): 6 s on 16 vCPUs (Intel Xeon).", "Our DFT code, r²SCAN single point (4 atoms, 243 k-points): 3 s on 4 vCPUs (AMD EPYC 9R45).", "Our DFT code, HSE06 single point (4 atoms, 144 k-points): 5 s on 16 vCPUs (AMD EPYC).", "Our DFT code, r²SCAN single point with band energies (4 atoms, 450 k-points, bands at 4 k-points): 4 s on 4 vCPUs (AMD EPYC).", "Our DFT code, r²SCAN DFPT Γ-point phonons, permittivity and Born charges with their ground state (4 atoms, 243 k-points, further k-points of its own for the field's response): 25 s on 4 vCPUs (Intel Xeon Platinum 8259CL).", "pydefect, finite-size charge corrections, 29 runs: 2 to 3 s each on 4 vCPUs, summing to 72 s.", "Its runs, timed or not, include those on the perfect crystal, and the semilocal search for the defect's structures."]}}